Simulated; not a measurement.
{"formula": "CaAgP", "space_group": "P-62m", "property": "doping limits", "method": {"name": "r²SCAN supercells of the charged native defects, at one k-point, corrected for their size, and set against HSE06's band edges", "program": "VASP 6.6.1, with our DFT code for the band edges and the permittivity, and pydefect 0.10.1 for the correction", "known_error": "Where two crystals' limits differed by 0.75 eV or more, the one with the lower value had reached the higher measured carrier density in 26 of 26 p-type pairs, mostly against three oxides, and 36 of 47 n-type ones, and in wide gaps the limits can be too hopeful by 0.7 eV or more."}, "notes": ["A limit is the Fermi level at which the first of these native defects costs nothing, and says nothing of whether a dopant dissolves or is shallow."], "caution": "The crystal's structure or ground state is in some doubt; see the notes after the results.", "structure": {"cell": {"a": 7.031, "c": 4.184}, "sites": [["Ca", "3f", 0.4119, 0, 0], ["Ag", "3g", 0.7482, 0, 0.5], ["P", "1a", 0, 0, 0], ["P", "2d", "1/3", "2/3", 0.5]], "relaxed_in": "r²SCAN", "starting_structure": "a measured one from the Crystallography Open Database"}, "values": {"host_band_gap_eV": 0.15, "p_type_limit_above_valence_band_eV": -1.04, "n_type_limit_below_conduction_band_eV": -0.25, "growth_for_these_limits": "the best for each doping"}, "ground_state": {"method": "r²SCAN", "program": "our DFT code", "energy_above_hull_meV_per_atom": 0, "magnetic_order": "none"}, "notes_on_the_results": {"notes": ["The limits are from vacancies of Ca, Ag and P; interstitial Ca, Ag and P; the antisites P on Ca, P on Ag, Ca on P, Ca on Ag, Ag on P and Ag on Ca. Net charges are in brackets, with any spin. With its electrons paired, each is taken at its usual charges, or, if it has none, at growing charges of both signs, up to one that is too great for it, and beyond 4 only as far as its ions' full charges lead. Unpaired electrons are tried where one of those states has a level for them. A listed state needn't be the defect's stable one anywhere in the gap, and at a high charge may include carriers that the host traps beside it. The supercell has 54 atoms, and its images lie 10.9 Å apart. There, at one mean-value k-point, away from Γ, VASP relaxed 113 defect structures with PBEsol, and then, with r²SCAN, each defect's best at each charge that it held. A relaxation stops, often at its first step in the second functional, once it is predicted to gain under 4 meV more in the first or 8 meV in the second, and that gain is counted. One that runs out of steps may have up to 50 meV left. The size correction (after Kumagai and Oba) uses a static permittivity of 18 to 25 by axis, from our DFT code's perturbation theory with r²SCAN. That functional gives this crystal next to no gap, so the permittivity is a rough one, from a coarse k-mesh that avoids the points of high symmetry.", "Aligned by the mean electrostatic potential, HSE06's valence-band top lies 0.21 eV below r²SCAN's, and its conduction-band bottom 0.06 eV below r²SCAN's, whose gap is 0.01 eV with the supercell's settings. Since its bands meet or nearly do, r²SCAN's edges needn't be the same states as HSE06's, so whatever rests on them is rough. The chemical potentials are bounded by the crystal's competing phases, calculated in our DFT code with r²SCAN at 0 K. Any lower form of its own formula is ignored.", "p-type limit: −1.04 eV, counted from the valence-band top into the gap, and so inside the band. Only with the Fermi level there would Ag on P (2+) cost nothing. This is in the growth that favours p-type doping most, with chemical potentials, counted from the elements at 0 K, of −2.33 eV for Ca, 0.00 eV for Ag and −0.30 eV for P, in equilibrium with elemental Ag and solid Ca₅P₈ from the Materials Project.", "In that growth, with the Fermi level at the valence-band top, the formation energies, in the order in which the donors would pin it, are 2.07 eV for Ag on P (2+), 1.69 eV for Ca on Ag (+), 3.73 eV for P on Ag (2+), 2.02 eV for Ag on P (+, spin 1/2), 2.02 eV for the P vacancy (+), 4.16 eV for interstitial P (2+, spin 1/2), 6.98 eV for Ca on P (3+), 2.94 eV for P on Ca (+), 5.98 eV for interstitial Ca (2+), 6.29 eV for Ca on P (2+, spin 1/2), 3.29 eV for interstitial P (+, spin 1), 3.29 eV for interstitial Ag (+), 6.33 eV for Ca on P (+) and 6.44 eV for interstitial Ca (+, spin 1/2). Where a defect costs more at a greater charge, by these energies it never takes that charge with the Fermi level in the gap. Ag on P (2+) has 6 Ag at 2.80 to 2.83 Å and 3 Ca at 3.00 to 3.03 Å, where P had 6 Ag at 2.74 Å and 3 Ca at 2.90 Å.", "n-type limit: −0.25 eV, counted from the conduction-band bottom into the gap, and so inside the band. Only with the Fermi level there would the Ag vacancy (−) cost nothing. By HSE06's edges that is too near the edge to tell whether n-type doping is hindered. This is in the same growth.", "In that growth, with the Fermi level at the conduction-band bottom, the formation energies, in the order in which the acceptors would pin it, are 0.25 eV for the Ag vacancy (−), 0.93 eV for the Ca vacancy (2−), 0.70 eV for Ag on Ca (−), 3.39 eV for P on Ca (3−), 3.54 eV for Ag on P (3−, spin 1/2), 4.86 eV for Ag on P (4−), 4.01 eV for the P vacancy (3−), 2.74 eV for Ag on P (2−), 7.01 eV for P on Ca (5−), 2.98 eV for P on Ca (2−, spin 1/2), 3.24 eV for the P vacancy (2−, spin 1/2), 2.24 eV for Ag on P (−, spin 1/2), 2.31 eV for interstitial P (−), 2.71 eV for P on Ca (−), 2.74 eV for the P vacancy (−), 8.15 eV for Ca on P (2−, spin 1/2) and 7.34 eV for Ca on P (−). Where a defect costs more at a greater charge, by these energies it never takes that charge with the Fermi level in the gap. Around the Ag vacancy (−), its 4 nearest P (at first 2.68 to 2.74 Å away) move about 0.05 Å outwards, its 2 nearest Ag (at first 3.07 Å away) move about 0.05 Å inwards, and its 2 nearest Ca (at first 3.16 Å away) move about 0.1 Å inwards.", "The P vacancy (3+), the P vacancy (2+), interstitial P (3+), P on Ca (3+), P on Ca (2+), P on Ag (4+), P on Ag (+), P on Ag (3+), Ca on P (5+), Ca on P (4+), Ag on P (4+) and Ag on P (3+) are left out, since each doesn't hold that charge here, and takes electrons from the valence band or from distant atoms. Interstitial P (3−), interstitial P (2−), P on Ca (4−) and Ca on P (3−) are left out, since each doesn't hold that charge here, and gives electrons to the conduction band or to distant atoms. Whether a defect holds a charge was tested only in PBEsol or r²SCAN, so a state that is left out might be held with the Fermi level between r²SCAN's band edge and HSE06's. The p-type limit lies beyond r²SCAN's own band edge, so such a state could pin the Fermi level sooner. A hole or an electron in a wide orbital that is made of a band's own states is taken to move with that band's edge from r²SCAN to HSE06. The formation energies above include that change, which is 0.21 eV for interstitial P (+, spin 1), 0.62 eV for interstitial P (2+, spin 1/2), −0.06 eV for interstitial Ca (+, spin 1/2), 0.82 eV for P on Ag (2+), 0.41 eV for Ca on P (3+), 0.21 eV for Ag on P (+, spin 1/2), −0.24 eV for the P vacancy (3−), −0.12 eV for the P vacancy (2−, spin 1/2), −0.12 eV for P on Ca (5−), −0.12 eV for Ca on P (−), −0.12 eV for Ca on P (2−, spin 1/2), −0.12 eV for Ag on P (4−) and −0.12 eV for Ag on P (3−, spin 1/2). Far inside a band, a charge state that wasn't calculated can form first. So may one that the defect doesn't hold at the band's edge. Such a limit can therefore be too hopeful, by up to about 1 eV.", "The remaining notes are on the crystal's structure and ground state.", "The ground state's bands, in r²SCAN, touch or overlap only slightly, and that functional can close a real gap."]}, "run_times": {"this_property": ["Our DFT code, r²SCAN single point (9 atoms, 96 k-points): 9 s on 4 vCPUs (AMD EPYC).", "Our DFT code, HSE06 single point with band energies, 3 runs (9 atoms, 112 k-points): from 54 s (bands at 1 k-point) to 71 s (bands at 3 k-points) on 16 vCPUs (AMD EPYC), summing to 3.1 min.", "Our DFT code, r²SCAN single point with band energies (9 atoms, 112 k-points, bands at 4 k-points): 10 s on 4 vCPUs (AMD EPYC).", "Our DFT code, r²SCAN DFPT permittivity and Born charges with their ground state (9 atoms, 54 k-points): 4.7 min on 4 vCPUs (AMD EPYC).", "Our DFT code, r²SCAN DFPT Γ-point phonons with their ground state (9 atoms, 54 k-points): 16 min on 4 vCPUs (AMD EPYC).", "pydefect, finite-size charge corrections, 151 runs: 2 to 4 s each on 4 vCPUs, summing to 6.5 min.", "Its runs, timed or not, include those on the perfect crystal, and any on an element, but not those behind its hull of competing phases."]}}